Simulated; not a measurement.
{"formula": "BaAu2AlSe4", "space_group": "I222", "property": "orbital make-up of the electronic states", "method": {"name": "r²SCAN+rVV10, with Löwdin's projections of the states", "program": "our DFT code", "known_error": "In our tests on 61 crystals, our DFT code and VASP agreed within 0.05 eV on a centre and 1 point on a share nine times in ten, but another choice of orbitals often changes a share by 10 to 60% of itself, and typically moves a centre by 0.1 eV, or by 0.3 for an early metal's d and 0.7 for a metal's p."}, "notes": ["Our DFT code projects the states on free atoms' orbitals, made orthogonal by Löwdin's method, and our own script averages over energy, so counts and shares are approximate.", "A shell's centre is the mean energy of the middle 80% of its filled states, over all its element's atoms, and its marks are the means around their 10% and 90% points. Its count includes its share of the bonds, so a formally empty shell has one too.", "Energies are from the Fermi level, and states are counted down to −12 eV, or −17 for Ba 5p, Al 3p and Se 4p. A shell may have gaps between its marks, so its centre is a mean and needn't be a level. Weight in a distant band can pull a mark far out, and the centre too.", "Densities of states are of both spins, and are converged to about 5%, except beside narrow peaks and in dips. Those at the Fermi level are averaged over about 0.1 eV, so beside a steep edge they take in its tail.", "The rest of the states lies in shells that aren't named, such as most elements' outer s, or in no orbital, as between the atoms. Most metals' empty p shells aren't projected on, so their neighbours' counts and shares take in part of that weight.", "The empty d shell of Ba is projected on for the shares, and not for the counts.", "The d shell of Ba is wide enough to take in part of the neighbours' states, so its weight at the Fermi level can be too high.", "These states are calculated without spin–orbit coupling, which would split Au 5d, Ba 5p and Se 4p."], "values": {"filled_shells": {"Ba 5p": {"electrons_per_atom": 6.0, "centre_eV": -12.56, "lower_mark_eV": -13.5, "upper_mark_eV": -12.1}, "Au 5d": {"electrons_per_atom": 9.6, "centre_eV": -3.65, "lower_mark_eV": -5.1, "upper_mark_eV": -1.7}, "Al 3p": {"electrons_per_atom": 1.7, "centre_eV": null, "lower_mark_eV": null, "upper_mark_eV": -1.8}, "Se 4p": {"electrons_per_atom": 4.8, "centre_eV": -2.66, "lower_mark_eV": -5.4, "upper_mark_eV": -0.8}}, "states_at_the_fermi_level_per_eV_per_atom": 0.31, "mean_states_per_eV_per_atom_in_ranges_from_the_fermi_level": {"−1.5 to 0 eV": 0.66, "−0.3 to 0 eV": 0.33, "0 to 0.3 eV": 0.22, "0 to 1.5 eV": 0.084}, "shares_at_the_fermi_level_percent": {"Se 4p": 55, "Au 5d": 26, "Al 3p": 2, "Ba 5d": 1, "the rest": 16}, "states_at_the_fermi_level_per_eV_per_atom_of_its_element": {"Ba 5d": 0.035, "Au 5d": 0.32, "Al 3p": 0.039, "Se 4p": 0.34}}, "structure": {"cell": {"a": 6.915, "b": 7.206, "c": 8.251}, "sites": [["Ba", "2a", 0, 0, 0], ["Au", "4j", 0, 0.5, 0.1698], ["Al", "2c", 0, 0, 0.5], ["Se", "8k", 0.2003, 0.1949, 0.6643]], "relaxed_in": "r²SCAN+rVV10", "starting_structure": "a calculated one from the Alexandria database"}, "ground_state": {"method": "r²SCAN+rVV10", "program": "our DFT code", "energy_above_hull_meV_per_atom": 57, "magnetic_order": "none"}, "notes_on_the_results": {"notes": ["Part of Al 3p lies far down, among the s bands, which pull its lower mark down to −13.3 eV, and can pull its centre too, which comes out at −6.50 eV, so neither is given as a value.", "Within 1.5 eV of the Fermi level the density of states, per eV and atom and averaged over about 0.1 eV, is highest (1.22) at −1.05 eV. It stays above half of that from −2.78 to −0.68 eV, which reaches beyond those 1.5 eV. Within 1.5 eV of the Fermi level it is lowest (0.000) at the upper end of that range."]}, "run_times": {"this_property": ["Our DFT code, r²SCAN+rVV10 single point with density of states, 2 runs (8 atoms, 7×7×7 k-mesh, 13×13×13 k-mesh for the density of states): 45 to 72 s each on 16 vCPUs (AMD EPYC).", "Of these, the runs added for the analysis of the shells (methods run: r²SCAN+rVV10) used 12 vCPU-minutes.", "Of these, the runs added for the analysis of the Fermi level (methods run: r²SCAN+rVV10) used 19 vCPU-minutes.", "A calculation may also rest on runs that weren't added for it."]}}